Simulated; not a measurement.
{"formula": "Gd3MoO7", "space_group": "Pnma", "property": "Bader charges", "method": {"name": "r²SCAN+U (U = 2.7 eV on Mo), with Bader's analysis of the density", "program": "our DFT code", "known_error": "In our tests on over 100 crystals, our DFT code's and VASP's mean charges of an element differed by 0.01 e in the median, and by about 0.3 e at most, in perchlorates, where our DFT code's match a calculation with all the electrons."}, "notes": ["Sites are numbered by element in the order of the structure's list, and are given only where an element's atoms differ by 0.05 e or more.", "A Bader charge is not an oxidation state: in a salt it's usually smaller, and in an alloy it also counts how the atoms share the space.", "Our own script averages the atoms' charges, and gives any maximum of the density on a bond between two like atoms of a non-metal or metalloid to those atoms.", "The remaining notes are on the crystal's structure and ground state.", "The gap in r²SCAN+U may be too narrow, but a U on Mo or W can also open a gap in a crystal that is really a metal.", "r²SCAN+U can choose the wrong magnetic order, or give one to a crystal that really has none."], "structure": {"cell": {"a": 7.396, "b": 10.666, "c": 7.543}, "sites": [["Gd", "4c", 0.017, 0.25, 0.2], ["Gd", "8d", 0.2466, 0.5256, 0.0417], ["Mo", "4c", 0.4959, 0.25, 0.7548], ["O", "4c", 0.2449, 0.25, 0.6505], ["O", "8d", 0.0398, 0.1262, 0.9498], ["O", "8d", 0.0454, 0.6086, 0.3952], ["O", "8d", 0.2396, 0.6164, 0.7684]], "relaxed_in": "r²SCAN+U (U = 2.7 eV on Mo)", "starting_structure": "a calculated one from the Alexandria database"}, "values": {"mean_charges_e": {"Gd": 2.17, "Mo": 2.65, "O": -1.31}, "charges_of_unlike_sites_e": {"O1": -1.27, "O2": -1.32, "O3": -1.22, "O4": -1.4}, "mean_basin_volumes_Å3": {"Gd": 14.6, "Mo": 9.5, "O": 13.6}}, "ground_state": {"method": "r²SCAN+U", "program": "our DFT code", "energy_above_hull_meV_per_atom": 3, "magnetic_order": "ferrimagnetic"}, "run_times": {"this_property": ["Our DFT code, r²SCAN+U single point with Bader charges (44 atoms, 72 k-points, spin-polarised): 2.4 min on 16 vCPUs (AMD EPYC)."]}}